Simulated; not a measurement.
{"pair": "Ga–Zr", "atomic_numbers": [31, 40], "series": ["Short-range repulsion between Ga and another atom", "Short-range repulsion between Zr and another atom"], "about": "The energy of two neutral atoms as they're pushed together, over that of the separate atoms in the same method. It sets how an ion scatters and slows in plasma etching, sputtering and implantation. Each value is that of the lowest electronic state found with the nuclei at rest. A real collision can be too fast to stay in that state, and can eject electrons, and in a solid the neighbours change the last few eV.", "method": "All-electron calculations in PySCF, spin-unrestricted, with scalar relativity (spin-free X2C), Gaussian nuclei, density fitting and no spin–orbit coupling. The basis is Dyall's uncontracted all-electron triple-zeta one, to which we added even-tempered diffuse functions, and d and f functions in its gaps. It has no counterpoise correction. Of the functionals, r²SCAN is the main one, and only ωB97M-V has a term for dispersion.", "search": "At each distance r²SCAN searched the spins and the numbers of filled σ, π, δ and φ orbitals, in the like double-zeta basis, with real orbitals and the symmetry C2v. It moved one electron at a time, tried the neighbouring distances' configurations and orbitals, and tried opposite spins on the two atoms. The other methods ranked up to twelve of its configurations within 2 eV of its lowest, in that basis. Its own lowest few and each of theirs were then run in the triple-zeta basis, where each method gives its lowest. They all start from r²SCAN's orbitals, so they can miss a state that it puts higher or lacks, as where Hartree–Fock would part the two spins further, or slide into another of the same symmetry. No solution's stability was tested, so one may be a saddle point, and too high. For each free atom, up to eight within 2 eV were run in every method. A d-block atom was also run from every high-spin filling of its s and d orbitals, and of their hybrids. Under about 100 eV, Hartree–Fock then made a like search of its own for the pair, and gives the lower of its two results. MP2 and CCSD(T) weren't run on that search's states.", "correlated_methods": "CCSD(T) is unrestricted MP2 in the triple-zeta basis, plus the difference between CCSD(T) and MP2 in the double-zeta one, without its highest empty orbitals. For the pair it's the lowest over the configurations that are lowest in r²SCAN, ωB97M-V or MP2. A run with an amplitude over 0.6 has broken down, and isn't counted, for the pair or for an atom. CCSD(T) also needs the same Hartree–Fock determinant in both bases. So under 100 eV it isn't given where a jump in the difference between their MP2 correlation energies suggests otherwise, as at about 0.2% of points. MP2 and CCSD(T) correlate the outer 25 of the 71 electrons, and are given only at distances where a gap still lies between those and the rest. In MP2 tests of four heavy pairs that freeze shallow shells, that raised the repulsion by up to 4% at 20 to 110 eV, and by up to 16% at a few eV.", "formulas": "ZBL, Kr–C and Molière aren't calculations of this pair. They're the general screened Coulomb formulas that simulators of sputtering and implantation use, with the last two on Firsov's screening length, as in SDTrimSP's manual (Mutzke et al., report IPP 2019-02).", "numerical_checks": "A sample of 89 pairs was searched again, about twice as widely. Atoms with open d shells are the hardest to search, and there is one such atom in 39 of those pairs, and two in 14. Of the sample's 1845 distances, the second search was over 0.05 eV lower at 5 (at worst by 0.08 eV, for Mg–La at 2.2 Å, or 4% of its energy of 2.11 eV), and the first at 4 (at worst by 0.12 eV, for Br–Zr at 2 Å, or 7.1% of its energy of -1.67 eV). At 24 test geometries of 12 pairs, a much finer grid, exact integrals on the same density, and dropping fewer nearly dependent functions each moved r²SCAN's repulsion by at most 0.004 eV, and at most 0.7%.", "lab_check": "This sort of pair hasn't been checked against measurements, which we have only for pairs of noble gases. Pairs of noble gases missed our check against 26 curves of 14 pairs, which were fitted to the scattering of fast beams between 1954 and 1974, and mostly come from one review (Leonas, Sov. Phys. Usp. 15, 266 (1973)). At the middles of those curves, from 0.4 to 78 eV, r²SCAN's closest approach is off by a mean 5.4% (the mark was 5%, the signed mean is +3.7% and the worst 13%), CCSD(T)'s by 5.4% and the ZBL formula's by 9.7%. In its changes between pairs, of a mean 0.61 Å, r²SCAN is off by 21% (the mark was a third), with the right sign in 219 of the 222 over 0.1 Å.", "doubts": ["CCSD(T) puts the free Zr atom's configuration that is lowest in r²SCAN 0.7 eV over another. So the two methods' curves end in unlike atoms, and r²SCAN's last few eV are less sure, as are the formulas' errors against them.", "Some of these results are doubtful; see the notes after them."], "free_atoms_in_r²SCAN": {"Ga": {"spin": 1, "highest_filled_level_eV": -3.18}, "Zr": {"spin": 4, "highest_filled_level_eV": -3.19, "spin_in_other_methods": {"LDA": 2, "ωB97M-V": 2, "Hartree–Fock": 2, "MP2": 2, "CCSD(T)": 2}}}, "energies_eV": [{"distance_Å": 0.3, "r²SCAN": 7956.8, "LDA": 7937.8, "PBE0": 7952.0, "ωB97M-V": 7957.1, "Hartree–Fock": 7961.9, "ZBL": 8067.1, "Kr–C": 7898.6, "Molière": 8254.4}, {"distance_Å": 0.35, "r²SCAN": 5360.3, "LDA": 5344.9, "PBE0": 5357.8, "ωB97M-V": 5361.6, "Hartree–Fock": 5369.3, "ZBL": 5437.4, "Kr–C": 5338.3, "Molière": 5817.5}, {"distance_Å": 0.4, "r²SCAN": 3723.0, "LDA": 3709.5, "PBE0": 3720.5, "ωB97M-V": 3724.0, "Hartree–Fock": 3730.2, "MP2": 3727.6, "CCSD(T)": 3728.2, "ZBL": 3791.2, "Kr–C": 3722.8, "Molière": 4231.6}, {"distance_Å": 0.45, "r²SCAN": 2652.9, "LDA": 2641.7, "PBE0": 2650.6, "ωB97M-V": 2653.7, "Hartree–Fock": 2658.5, "MP2": 2656.0, "CCSD(T)": 2656.6, "ZBL": 2716.2, "Kr–C": 2662.4, "Molière": 3148.6}, {"distance_Å": 0.5, "r²SCAN": 1952.9, "LDA": 1943.7, "PBE0": 1951.2, "ωB97M-V": 1953.8, "Hartree–Fock": 1958.1, "MP2": 1955.5, "CCSD(T)": 1956.1, "ZBL": 1989.7, "Kr–C": 1944.3, "Molière": 2382.2}, {"distance_Å": 0.6, "r²SCAN": 1069.1, "LDA": 1062.9, "PBE0": 1068.3, "ωB97M-V": 1070.2, "Hartree–Fock": 1072.8, "MP2": 1069.7, "CCSD(T)": 1070.4, "ZBL": 1124.7, "Kr–C": 1090.5, "Molière": 1412.6}, {"distance_Å": 0.7, "r²SCAN": 590.2, "LDA": 585.8, "PBE0": 589.9, "ωB97M-V": 591.3, "Hartree–Fock": 592.7, "MP2": 589.7, "CCSD(T)": 590.5, "ZBL": 670.0, "Kr–C": 644.5, "Molière": 865.2}, {"distance_Å": 0.8, "r²SCAN": 348.2, "LDA": 344.7, "PBE0": 348.1, "ωB97M-V": 349.2, "Hartree–Fock": 350.9, "MP2": 347.5, "CCSD(T)": 348.4, "ZBL": 414.8, "Kr–C": 396.0, "Molière": 541.8}, {"distance_Å": 0.9, "r²SCAN": 217.0, "LDA": 214.0, "PBE0": 217.0, "ωB97M-V": 217.9, "Hartree–Fock": 220.2, "MP2": 216.4, "CCSD(T)": 217.5, "ZBL": 264.8, "Kr–C": 250.5, "Molière": 344.9}, {"distance_Å": 1.0, "r²SCAN": 139.9, "LDA": 137.2, "PBE0": 139.9, "ωB97M-V": 140.7, "Hartree–Fock": 143.6, "MP2": 139.3, "CCSD(T)": 140.6, "ZBL": 173.2, "Kr–C": 162.0, "Molière": 222.3}, {"distance_Å": 1.1, "r²SCAN": 91.22, "LDA": 88.73, "PBE0": 91.43, "ωB97M-V": 91.99, "Hartree–Fock": 95.61, "MP2": 90.67, "CCSD(T)": 92.02, "ZBL": 115.8, "Kr–C": 106.6, "Molière": 144.8}, {"distance_Å": 1.2, "r²SCAN": 59.7, "LDA": 57.45, "PBE0": 59.93, "ωB97M-V": 60.4, "Hartree–Fock": 64.11, "MP2": 59.26, "CCSD(T)": 60.56, "ZBL": 78.88, "Kr–C": 71.01, "Molière": 95.06}, {"distance_Å": 1.3, "r²SCAN": 39.15, "LDA": 37.14, "PBE0": 39.37, "ωB97M-V": 39.78, "Hartree–Fock": 43.33, "MP2": 38.85, "CCSD(T)": 40.01, "ZBL": 54.66, "Kr–C": 47.8, "Molière": 62.85}, {"distance_Å": 1.4, "r²SCAN": 25.72, "LDA": 23.9, "PBE0": 25.91, "ωB97M-V": 26.28, "Hartree–Fock": 29.61, "MP2": 25.53, "CCSD(T)": 26.54, "ZBL": 38.47, "Kr–C": 32.43, "Molière": 41.81}, {"distance_Å": 1.5, "r²SCAN": 16.89, "LDA": 15.0, "PBE0": 17.05, "ωB97M-V": 17.36, "Hartree–Fock": 20.29, "MP2": 16.78, "CCSD(T)": 17.49, "ZBL": 27.47, "Kr–C": 22.15, "Molière": 27.95}, {"distance_Å": 1.6, "r²SCAN": 10.85, "LDA": 9.004, "PBE0": 10.89, "ωB97M-V": 11.2, "Hartree–Fock": 13.97, "MP2": 10.75, "CCSD(T)": 11.29, "ZBL": 19.87, "Kr–C": 15.21, "Molière": 18.77}, {"distance_Å": 1.8, "r²SCAN": 3.959, "LDA": 2.324, "PBE0": 3.941, "ωB97M-V": 4.257, "Hartree–Fock": 6.573, "MP2": 4.01, "CCSD(T)": 4.238, "ZBL": 10.77, "Kr–C": 7.271, "Molière": 8.562}, {"distance_Å": 2.0, "r²SCAN": 0.777, "LDA": -0.565, "PBE0": 0.839, "ωB97M-V": 1.149, "Hartree–Fock": 2.486, "MP2": 1.109, "CCSD(T)": 1.054, "ZBL": 6.075, "Kr–C": 3.523, "Molière": 3.954}, {"distance_Å": 2.2, "r²SCAN": -1.092, "LDA": -1.842, "PBE0": -0.985, "ωB97M-V": -0.299, "Hartree–Fock": 0.451, "MP2": -0.754, "CCSD(T)": -0.384, "ZBL": 3.534, "Kr–C": 1.725, "Molière": 1.844}, {"distance_Å": 2.4, "r²SCAN": -1.858, "LDA": -2.522, "PBE0": -1.751, "ωB97M-V": -1.034, "Hartree–Fock": -0.439, "MP2": -1.429, "CCSD(T)": -1.166, "ZBL": 2.107, "Kr–C": 0.852, "Molière": 0.868}], "closest_approach": {"about": "The turning point of a head-on collision with that energy in the centre-of-mass frame, by interpolating each method's energies.", "values": [{"energy_eV": 1, "distance_Å": {"r²SCAN": 1.982, "LDA": 1.872, "PBE0": 1.986, "ωB97M-V": 2.015, "Hartree–Fock": 2.129, "MP2": 2.009, "CCSD(T)": 2.005, "ZBL": 2.701, "Kr–C": 2.354, "Molière": 2.362}, "formulas'_errors_in_%_of_r²SCAN's_distance": {"ZBL": 36.3, "Kr–C": 18.8, "Molière": 19.2}, "of_the_methods_but_Hartree–Fock": {"spread_in_%_of_r²SCAN's_distance": 7.2, "against_ZBL": "all stop the atoms closer together"}}, {"energy_eV": 3, "distance_Å": {"r²SCAN": 1.847, "LDA": 1.77, "PBE0": 1.847, "ωB97M-V": 1.863, "Hartree–Fock": 1.966, "MP2": 1.856, "CCSD(T)": 1.86, "ZBL": 2.262, "Kr–C": 2.045, "Molière": 2.072}, "formulas'_errors_in_%_of_r²SCAN's_distance": {"ZBL": 22.5, "Kr–C": 10.7, "Molière": 12.2}, "of_the_methods_but_Hartree–Fock": {"spread_in_%_of_r²SCAN's_distance": 5.1, "against_ZBL": "all stop the atoms closer together"}}, {"energy_eV": 10, "distance_Å": {"r²SCAN": 1.618, "LDA": 1.58, "PBE0": 1.618, "ωB97M-V": 1.625, "Hartree–Fock": 1.691, "MP2": 1.616, "CCSD(T)": 1.627, "ZBL": 1.825, "Kr–C": 1.713, "Molière": 1.76}, "formulas'_errors_in_%_of_r²SCAN's_distance": {"ZBL": 12.8, "Kr–C": 5.9, "Molière": 8.8}, "of_the_methods_but_Hartree–Fock": {"spread_in_%_of_r²SCAN's_distance": 2.9, "against_ZBL": "all stop the atoms closer together"}}, {"energy_eV": 30, "distance_Å": {"r²SCAN": 1.363, "LDA": 1.349, "PBE0": 1.365, "ωB97M-V": 1.368, "Hartree–Fock": 1.397, "MP2": 1.361, "CCSD(T)": 1.37, "ZBL": 1.473, "Kr–C": 1.42, "Molière": 1.482}, "formulas'_errors_in_%_of_r²SCAN's_distance": {"ZBL": 8.1, "Kr–C": 4.2, "Molière": 8.7}, "of_the_methods_but_Hartree–Fock": {"spread_in_%_of_r²SCAN's_distance": 1.6, "against_ZBL": "all stop the atoms closer together"}}, {"energy_eV": 100, "distance_Å": {"r²SCAN": 1.078, "LDA": 1.072, "PBE0": 1.079, "ωB97M-V": 1.08, "Hartree–Fock": 1.089, "MP2": 1.077, "CCSD(T)": 1.08, "ZBL": 1.138, "Kr–C": 1.115, "Molière": 1.188}, "formulas'_errors_in_%_of_r²SCAN's_distance": {"ZBL": 5.5, "Kr–C": 3.4, "Molière": 10.2}, "of_the_methods_but_Hartree–Fock": {"spread_in_%_of_r²SCAN's_distance": 0.7, "against_ZBL": "all stop the atoms closer together"}}, {"energy_eV": 300, "distance_Å": {"r²SCAN": 0.83, "LDA": 0.828, "PBE0": 0.83, "ωB97M-V": 0.831, "Hartree–Fock": 0.832, "MP2": 0.83, "CCSD(T)": 0.831, "ZBL": 0.872, "Kr–C": 0.86, "Molière": 0.931}, "formulas'_errors_in_%_of_r²SCAN's_distance": {"ZBL": 5.0, "Kr–C": 3.6, "Molière": 12.2}, "of_the_methods_but_Hartree–Fock": {"spread_in_%_of_r²SCAN's_distance": 0.4, "against_ZBL": "all stop the atoms closer together"}}, {"energy_eV": 1000, "distance_Å": {"r²SCAN": 0.611, "LDA": 0.61, "PBE0": 0.611, "ωB97M-V": 0.611, "Hartree–Fock": 0.612, "MP2": 0.611, "CCSD(T)": 0.611, "ZBL": 0.622, "Kr–C": 0.616, "Molière": 0.67}, "formulas'_errors_in_%_of_r²SCAN's_distance": {"ZBL": 1.8, "Kr–C": 0.8, "Molière": 9.6}, "of_the_methods_but_Hartree–Fock": {"spread_in_%_of_r²SCAN's_distance": 0.2, "against_ZBL": "all stop the atoms closer together"}}, {"energy_eV": 3000, "distance_Å": {"r²SCAN": 0.4313, "LDA": 0.4307, "PBE0": 0.4312, "ωB97M-V": 0.4314, "Hartree–Fock": 0.4316, "MP2": 0.4314, "CCSD(T)": 0.4314, "ZBL": 0.4347, "Kr–C": 0.4318, "Molière": 0.4585}, "formulas'_errors_in_%_of_r²SCAN's_distance": {"ZBL": 0.8, "Kr–C": 0.1, "Molière": 6.3}, "of_the_methods_but_Hartree–Fock": {"spread_in_%_of_r²SCAN's_distance": 0.2, "against_ZBL": "all stop the atoms closer together"}}]}, "momentum_transfer_cross_section": {"about": "The classical scattering integral of 1 − cos θ over the impact area, at that energy in the centre-of-mass frame, by our own quadrature. A calculated curve counts only where it's positive, so the pair's attraction is left out. The nuclear stopping is the energy that the moving atom loses to one at rest, integrated over the impact area, and so is that area times half its loss in a head-on collision. It's for the elements' mean masses, and leaves out electronic stopping.", "values": [{"energy_eV": 100, "area_Å²": {"r²SCAN": 4.26, "LDA": 4.21, "PBE0": 4.27, "ωB97M-V": 4.28, "Hartree–Fock": 4.37, "MP2": 4.25, "CCSD(T)": 4.28, "ZBL": 4.75, "Kr–C": 4.54, "Molière": 5.07}, "formulas'_errors_in_%_of_r²SCAN's_area": {"ZBL": 11.6, "Kr–C": 6.6, "Molière": 19.1}, "nuclear_stopping": {"Ga on Zr": {"energy_in_the_laboratory_eV": 176, "eV_Å²": {"r²SCAN": 369.0, "ZBL": 412.0}}, "Zr on Ga": {"energy_in_the_laboratory_eV": 231, "eV_Å²": {"r²SCAN": 483.0, "ZBL": 539.0}}}}, {"energy_eV": 300, "area_Å²": {"r²SCAN": 2.61, "LDA": 2.59, "PBE0": 2.61, "ωB97M-V": 2.61, "Hartree–Fock": 2.63, "MP2": 2.6, "CCSD(T)": 2.61, "ZBL": 2.86, "Kr–C": 2.78, "Molière": 3.23}, "formulas'_errors_in_%_of_r²SCAN's_area": {"ZBL": 9.8, "Kr–C": 6.8, "Molière": 23.8}, "nuclear_stopping": {"Ga on Zr": {"energy_in_the_laboratory_eV": 529, "eV_Å²": {"r²SCAN": 677.0, "ZBL": 744.0}}, "Zr on Ga": {"energy_in_the_laboratory_eV": 693, "eV_Å²": {"r²SCAN": 886.0, "ZBL": 974.0}}}}, {"energy_eV": 1000, "area_Å²": {"r²SCAN": 1.42, "LDA": 1.42, "PBE0": 1.42, "ωB97M-V": 1.42, "Hartree–Fock": 1.42, "MP2": 1.42, "CCSD(T)": 1.42, "ZBL": 1.52, "Kr–C": 1.49, "Molière": 1.76}, "formulas'_errors_in_%_of_r²SCAN's_area": {"ZBL": 6.7, "Kr–C": 4.5, "Molière": 24.0}, "nuclear_stopping": {"Ga on Zr": {"energy_in_the_laboratory_eV": 1764, "eV_Å²": {"r²SCAN": 1230.0, "ZBL": 1310.0}}, "Zr on Ga": {"energy_in_the_laboratory_eV": 2308, "eV_Å²": {"r²SCAN": 1610.0, "ZBL": 1720.0}}}}, {"energy_eV": 3000, "area_Å²": {"r²SCAN": 0.76, "LDA": 0.758, "PBE0": 0.76, "ωB97M-V": 0.761, "Hartree–Fock": 0.761, "MP2": 0.761, "CCSD(T)": 0.761, "ZBL": 0.774, "Kr–C": 0.763, "Molière": 0.886}, "formulas'_errors_in_%_of_r²SCAN's_area": {"ZBL": 1.8, "Kr–C": 0.3, "Molière": 16.5}, "nuclear_stopping": {"Ga on Zr": {"energy_in_the_laboratory_eV": 5293, "eV_Å²": {"r²SCAN": 1980.0, "ZBL": 2010.0}}, "Zr on Ga": {"energy_in_the_laboratory_eV": 6925, "eV_Å²": {"r²SCAN": 2590.0, "ZBL": 2630.0}}}}]}, "electronic_states": {"about": "In r²SCAN. The screening is the energy as a share of the bare nuclei's repulsion. The spin is the excess of electrons with one spin over those with the other, or 2S. Where S² is well over S(S + 1), the determinant mixes several spin states, and its spin needn't be the true ground state's. Other methods' spins are given where their lowest configuration's differs. A dipole is positive if the second atom's end is. The next configuration's energy is over the lowest's, and is given only where one that was run lies within 1 eV. It has to differ in its numbers of σ, π, δ or φ electrons, or of doubly filled orbitals.", "values": [{"distance_Å": 0.3, "screening": 0.134, "electrons": "29 σ, 30 π, 12 δ", "spin": 3, "S²": 3.75, "highest_filled_level_eV": -4.06, "dipole_D": -0.25, "spin_in_other_methods": {"LDA": 1, "ωB97M-V": 1}, "next_configuration_eV": 0.17, "starts_tried": 11}, {"distance_Å": 0.35, "screening": 0.105, "electrons": "28 σ, 31 π, 12 δ", "spin": 1, "S²": 0.75, "highest_filled_level_eV": -2.48, "dipole_D": 0.21, "spin_in_other_methods": {"Hartree–Fock": 3}, "next_configuration_eV": 0.19, "starts_tried": 11}, {"distance_Å": 0.4, "screening": 0.0834, "electrons": "28 σ, 31 π, 12 δ", "spin": 1, "S²": 0.89, "highest_filled_level_eV": -2.3, "dipole_D": 3.3, "spin_in_other_methods": {"Hartree–Fock": 3}, "next_configuration_eV": 0.02, "starts_tried": 14}, {"distance_Å": 0.45, "screening": 0.0669, "electrons": "28 σ, 31 π, 12 δ", "spin": 1, "S²": 0.76, "highest_filled_level_eV": -3.24, "dipole_D": 3.79, "next_configuration_eV": 0.95, "starts_tried": 14}, {"distance_Å": 0.5, "screening": 0.0547, "electrons": "28 σ, 31 π, 12 δ", "spin": 1, "S²": 0.76, "highest_filled_level_eV": -3.73, "dipole_D": 3.15, "starts_tried": 17}, {"distance_Å": 0.6, "screening": 0.0359, "electrons": "30 σ, 30 π, 11 δ", "spin": 3, "S²": 3.76, "highest_filled_level_eV": -3.48, "dipole_D": 3.57, "next_configuration_eV": 0.45, "starts_tried": 19}, {"distance_Å": 0.7, "screening": 0.0231, "electrons": "30 σ, 31 π, 10 δ", "spin": 3, "S²": 3.77, "highest_filled_level_eV": -3.32, "dipole_D": 4.51, "spin_in_other_methods": {"Hartree–Fock": 5}, "next_configuration_eV": 0.38, "starts_tried": 23}, {"distance_Å": 0.8, "screening": 0.0156, "electrons": "30 σ, 31 π, 10 δ", "spin": 3, "S²": 3.77, "highest_filled_level_eV": -3.42, "dipole_D": 4.91, "spin_in_other_methods": {"Hartree–Fock": 5}, "next_configuration_eV": 0.67, "starts_tried": 15}, {"distance_Å": 0.9, "screening": 0.0109, "electrons": "30 σ, 31 π, 10 δ", "spin": 3, "S²": 3.77, "highest_filled_level_eV": -3.52, "dipole_D": 5.17, "spin_in_other_methods": {"Hartree–Fock": 5}, "next_configuration_eV": 0.48, "starts_tried": 15}, {"distance_Å": 1.0, "screening": 0.00783, "electrons": "30 σ, 31 π, 10 δ", "spin": 3, "S²": 3.77, "highest_filled_level_eV": -3.64, "dipole_D": 5.22, "spin_in_other_methods": {"MP2": 1, "CCSD(T)": 1}, "next_configuration_eV": 0.07, "starts_tried": 20}, {"distance_Å": 1.1, "screening": 0.00562, "electrons": "30 σ, 32 π, 9 δ", "spin": 1, "S²": 0.76, "highest_filled_level_eV": -4.15, "dipole_D": 5.83, "spin_in_other_methods": {"Hartree–Fock": 3}, "next_configuration_eV": 0.36, "starts_tried": 19}, {"distance_Å": 1.2, "screening": 0.00401, "electrons": "30 σ, 32 π, 9 δ", "spin": 1, "S²": 0.76, "highest_filled_level_eV": -3.92, "dipole_D": 5.69, "next_configuration_eV": 0.7, "starts_tried": 18}, {"distance_Å": 1.3, "screening": 0.00285, "electrons": "30 σ, 32 π, 9 δ", "spin": 1, "S²": 0.76, "highest_filled_level_eV": -3.61, "dipole_D": 5.55, "next_configuration_eV": 0.78, "starts_tried": 15}, {"distance_Å": 1.4, "screening": 0.00202, "electrons": "30 σ, 32 π, 9 δ", "spin": 1, "S²": 0.76, "highest_filled_level_eV": -3.34, "dipole_D": 5.42, "next_configuration_eV": 0.4, "starts_tried": 18}, {"distance_Å": 1.5, "screening": 0.00142, "electrons": "30 σ, 32 π, 9 δ", "spin": 1, "S²": 0.76, "highest_filled_level_eV": -3.13, "dipole_D": 5.3, "next_configuration_eV": 0.08, "starts_tried": 18}, {"distance_Å": 1.6, "screening": 0.000972, "electrons": "31 σ, 32 π, 8 δ", "spin": 1, "S²": 0.76, "highest_filled_level_eV": -3.86, "dipole_D": 2.39, "next_configuration_eV": 0.17, "starts_tried": 19}, {"distance_Å": 1.8, "screening": 0.000399, "electrons": "31 σ, 32 π, 8 δ", "spin": 1, "S²": 0.78, "highest_filled_level_eV": -3.93, "dipole_D": 1.73, "spin_in_other_methods": {"Hartree–Fock": 5}, "next_configuration_eV": 0.42, "starts_tried": 15}, {"distance_Å": 2.0, "screening": 8.7e-05, "electrons": "32 σ, 30 π, 9 δ", "spin": 5, "S²": 8.75, "highest_filled_level_eV": -3.93, "dipole_D": 1.7, "spin_in_other_methods": {"LDA": 1, "PBE0": 1, "ωB97M-V": 1, "CCSD(T)": 1}, "next_configuration_eV": 0.09, "starts_tried": 28}, {"distance_Å": 2.2, "screening": -0.000135, "electrons": "32 σ, 30 π, 9 δ", "spin": 5, "S²": 8.75, "highest_filled_level_eV": -3.84, "dipole_D": 2.21, "next_configuration_eV": 0.43, "starts_tried": 20}, {"distance_Å": 2.4, "screening": -0.00025, "electrons": "32 σ, 30 π, 9 δ", "spin": 5, "S²": 8.76, "highest_filled_level_eV": -3.81, "dipole_D": 2.53, "next_configuration_eV": 0.65, "starts_tried": 18}]}, "convergence_with_the_basis": [{"distance_Å": 0.45, "r²SCAN_eV": {"double_zeta": 2681.0, "triple_zeta": 2652.9, "quadruple_zeta": 2649.1}, "triple_over_quadruple_in_%": 0.1}, {"distance_Å": 0.8, "r²SCAN_eV": {"double_zeta": 350.3, "triple_zeta": 348.2, "quadruple_zeta": 347.2}, "triple_over_quadruple_in_%": 0.3}, {"distance_Å": 1.4, "r²SCAN_eV": {"double_zeta": 25.75, "triple_zeta": 25.72, "quadruple_zeta": 25.54}, "triple_over_quadruple_in_%": 0.7}, {"distance_Å": 1.8, "r²SCAN_eV": {"double_zeta": 3.88, "triple_zeta": 3.959, "quadruple_zeta": 3.94}, "triple_over_quadruple_in_%": 0.5}], "against_VASP": {"about": "How close VASP's PAW files can come. These are other runs than those above: r²SCAN without spin and with Fermi smearing of 0.3 eV, for the pair and its atoms, so that both codes treat spin and occupations alike. The values are free energies. VASP had its PBE-made files, a cubic box of 11 Å and the stated cutoff. Its error is against PySCF with all electrons, and includes those of its frozen cores, its overlapping spheres, its cutoff and its box, and that of PySCF's basis. The box's reached 3.5% in tests with Cs, at 3 eV. VASP's error is given as a percentage only where the all-electron repulsion is over 3 eV. A null is a run that didn't converge or finish, as VASP's may not where its spheres overlap far.", "values": [{"distance_Å": 1.0, "all_electrons_eV": 139.4, "VASP_eV": {"Ga and Zr_sv at 400 eV": 105.3, "Ga_d and Zr_sv at 400 eV": 125.7, "Ga_sv_GW and Zr_sv_GW at 900 eV": 164.7}, "error_in_%": {"Ga and Zr_sv at 400 eV": -24.4, "Ga_d and Zr_sv at 400 eV": -9.8, "Ga_sv_GW and Zr_sv_GW at 900 eV": 18.2}}, {"distance_Å": 1.1, "all_electrons_eV": 90.75, "VASP_eV": {"Ga and Zr_sv at 400 eV": 74.11, "Ga_d and Zr_sv at 400 eV": 79.97, "Ga_sv_GW and Zr_sv_GW at 900 eV": 99.75}, "error_in_%": {"Ga and Zr_sv at 400 eV": -18.3, "Ga_d and Zr_sv at 400 eV": -11.9, "Ga_sv_GW and Zr_sv_GW at 900 eV": 9.9}}, {"distance_Å": 1.2, "all_electrons_eV": 59.24, "VASP_eV": {"Ga and Zr_sv at 400 eV": 52.71, "Ga_d and Zr_sv at 400 eV": 52.04, "Ga_sv_GW and Zr_sv_GW at 900 eV": 62.0}, "error_in_%": {"Ga and Zr_sv at 400 eV": -11.0, "Ga_d and Zr_sv at 400 eV": -12.1, "Ga_sv_GW and Zr_sv_GW at 900 eV": 4.7}}, {"distance_Å": 1.3, "all_electrons_eV": 38.65, "VASP_eV": {"Ga and Zr_sv at 400 eV": 37.83, "Ga_d and Zr_sv at 400 eV": 34.26, "Ga_sv_GW and Zr_sv_GW at 900 eV": 39.34}, "error_in_%": {"Ga and Zr_sv at 400 eV": -2.1, "Ga_d and Zr_sv at 400 eV": -11.4, "Ga_sv_GW and Zr_sv_GW at 900 eV": 1.8}}, {"distance_Å": 1.4, "all_electrons_eV": 25.13, "VASP_eV": {"Ga and Zr_sv at 400 eV": 26.76, "Ga_d and Zr_sv at 400 eV": 22.88, "Ga_sv_GW and Zr_sv_GW at 900 eV": 25.22}, "error_in_%": {"Ga and Zr_sv at 400 eV": 6.5, "Ga_d and Zr_sv at 400 eV": -9.0, "Ga_sv_GW and Zr_sv_GW at 900 eV": 0.4}}, {"distance_Å": 1.5, "all_electrons_eV": 16.17, "VASP_eV": {"Ga and Zr_sv at 400 eV": 18.21, "Ga_d and Zr_sv at 400 eV": 15.38, "Ga_sv_GW and Zr_sv_GW at 900 eV": 16.15}, "error_in_%": {"Ga and Zr_sv at 400 eV": 12.6, "Ga_d and Zr_sv at 400 eV": -4.9, "Ga_sv_GW and Zr_sv_GW at 900 eV": -0.1}}, {"distance_Å": 1.6, "all_electrons_eV": 10.16, "VASP_eV": {"Ga and Zr_sv at 400 eV": 11.77, "Ga_d and Zr_sv at 400 eV": 10.16, "Ga_sv_GW and Zr_sv_GW at 900 eV": 10.14}, "error_in_%": {"Ga and Zr_sv at 400 eV": 15.9, "Ga_d and Zr_sv at 400 eV": 0.0, "Ga_sv_GW and Zr_sv_GW at 900 eV": -0.2}}, {"distance_Å": 1.8, "all_electrons_eV": 3.318, "VASP_eV": {"Ga and Zr_sv at 400 eV": 3.903, "Ga_d and Zr_sv at 400 eV": 3.598, "Ga_sv_GW and Zr_sv_GW at 900 eV": 3.318}, "error_in_%": {"Ga and Zr_sv at 400 eV": 17.6, "Ga_d and Zr_sv at 400 eV": 8.4, "Ga_sv_GW and Zr_sv_GW at 900 eV": 0.0}}, {"distance_Å": 2.0, "all_electrons_eV": 0.181, "VASP_eV": {"Ga and Zr_sv at 400 eV": 0.318, "Ga_d and Zr_sv at 400 eV": 0.279, "Ga_sv_GW and Zr_sv_GW at 900 eV": 0.19}}, {"distance_Å": 2.2, "all_electrons_eV": -1.196, "VASP_eV": {"Ga and Zr_sv at 400 eV": -1.17, "Ga_d and Zr_sv at 400 eV": -1.159, "Ga_sv_GW and Zr_sv_GW at 900 eV": -1.181}}]}, "notes_on_the_results": {"doubts": ["At 1.5, 1.6, 1.8 Å a coupled-cluster amplitude is over 0.25, so one determinant describes the pair poorly, and MP2 and CCSD(T) are less sure there."]}, "run_times": ["a free atom's levels in PySCF, in r²SCAN and then Hartree–Fock, to choose its frozen core, 2 runs (1 atoms): 3 to 7 s each on 16 vCPUs (AMD EPYC).", "all-electron runs of a free atom in PySCF: a search of its configurations in r²SCAN, and then LDA, PBE0, ωB97M-V, Hartree–Fock, MP2 and CCSD(T), 2 runs (1 atoms): 23 to 171 s each on 16 vCPUs (AMD EPYC, Intel Xeon).", "all-electron runs of the pair at each distance in PySCF: a search of its configurations in r²SCAN, and then LDA, PBE0, ωB97M-V, Hartree–Fock, MP2 and CCSD(T) (2 atoms): 4,552 s on 32 vCPUs (AMD EPYC).", "a search of the pair's configurations, in all-electron Hartree–Fock in PySCF (2 atoms): 4,940 s on 16 vCPUs (AMD EPYC).", "all-electron runs of a free atom in PySCF, from each high-spin filling of its s and d orbitals: r²SCAN, LDA, PBE0, ωB97M-V, Hartree–Fock, MP2 and CCSD(T) (1 atoms): 260 s on 16 vCPUs (AMD EPYC).", "all-electron r²SCAN single points without spin in PySCF, of the pair and its atoms (2 atoms): 108 s on 16 vCPUs (AMD EPYC)."]}